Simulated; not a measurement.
{"material": "amorphous Al₅₄Ta₄₆ oxide", "family": "amorphous high-κ oxides", "design": {"base": "Al", "second": "Ta", "second_percent": 46, "third": null, "third_percent": 0, "fourth": null, "fourth_percent": 0, "nitrogen": 0}, "nominal_atomic_percent": {"Al": 18.24, "O": 66.22, "Ta": 15.54}, "method": "One cell of this glass, which learned potentials quenched from the melt and DFT then relaxed. One cell's values scatter about the glass's. Springs kept the hot anions from pairing. So fast a quench leaves more disorder than a real glass has, and the composition may really crystallise or unmix. VASP then calculated the cells in r²SCAN+rVV10 at one k-point, without spin. A cell counts as relaxed if no force is over 0.15 eV/Å. A learned potential proposes how the ions follow a strain or a field, and directions in which it slides are pinned. That can leave one cell's modulus a fifth too high. The moduli are Voigt's averages, an upper bound. Neighbours are counted within 1.32 times the cation's usual distance to its three nearest anions, and their means are over the cations. The mean bond length averages each kind of bond's median. The formation energy is from the elements' crystals and molecules, whose runs had their own cutoff and k-meshes, with no correction. The electrons' responses are plain r²SCAN's. The spectrum is of independent electrons on a finer mesh, with the empty bands raised by HSE06's shift. Tauc's line is fitted where α is 30,000 to 200,000 per cm, and no gap is given where it ends well below the cells' lowest transitions. The index is at 633 nm, from ε∞ in a finite field, with that spectrum's dispersion.", "check_against_measurements": {"summary": "Against measurements on dense films and bulk glasses of oxides and oxynitrides, this method's mean error, and its root-mean-square error in a change, were: density 1% low and 5% (45 cases); Young's modulus 18% low and 21% (29 cases); index 1% high and 3% (34 cases); dielectric constant κ 3% low and 37% (76 cases); Tauc gap 13% low and 23% (31 cases, and 1 with no value). Over amorphous materials of all sorts, they were 1% high and 2% for 50 bond lengths, and 1% high and 13% for 53 coordination numbers. No formation energy or thermal conductivity was compared.", "properties": {"density": {"bar": "met", "least_change_taken_as_resolved": "12%"}, "Young's modulus": {"bar": "missed, with an error in a change of 21% (23% among films), against a bar of 11% and 64% for predicting no change", "least_change_taken_as_resolved": "26%"}, "refractive index": {"bar": "missed, with an error in a change of 4.1% among films, against a bar of 3.5% and 19% for predicting no change", "least_change_taken_as_resolved": "7%"}, "dielectric constant κ": {"bar": "missed, with an error in a change of 37% (45% among films), against a bar of 15% and 90% for predicting no change", "least_change_taken_as_resolved": "57%"}, "Tauc gap": {"bar": "missed, with an error in a change of 23%, against a bar of 9% and 39% for predicting no change", "least_change_taken_as_resolved": "26%"}, "mean bond length": {"bar": "missed, with an error in a change of 2.7% among films, against a bar of 2% and 22% for predicting no change", "least_change_taken_as_resolved": "4%"}, "mean coordination number": {"bar": "missed, with an error in a change of 13% (15% among films), against a bar of 10% and 69% for predicting no change", "least_change_taken_as_resolved": "17%"}}}, "atoms_in_the_cell": {"Al": 19, "O": 66, "Ta": 15}, "density_g_per_cm3": 5.885, "youngs_modulus_gpa": 123.854, "mean_coordination": 5.118, "mean_bond_length_angstrom": 1.9, "formation_energy_ev_per_atom": -3.124, "static_dielectric_constant": 13.204, "refractive_index": 1.925, "tauc_gap_ev": 4.793, "bulk_modulus_gpa": 101.55, "shear_modulus_gpa": 47.756, "electronic_dielectric_constant": 3.592, "hse06_gap_between_levels_at_gamma_ev": 4.934, "failures": [], "structure_from_the_learned_potential": {"cubic_cell_side_angstrom": 10.693, "positions_angstrom": {"Al": [[10.178, 7.613, 7.647], [1.349, 2.168, 8.105], [3.752, 8.33, 9.519], [8.371, 6.837, 5.076], [10.62, 1.713, 0.13], [9.638, 4.195, 1.476], [3.307, 0.239, 7.349], [3.132, 0.87, 10.335], [5.023, 2.105, 8.689], [0.38, 6.413, 3.309], [8.863, 1.244, 4.689], [9.793, 8.952, 4.884], [6.124, 0.111, 3.434], [5.531, 1.417, 5.593], [1.331, 9.571, 9.415], [0.214, 10.563, 6.778], [5.3, 10.221, 0.829], [5.084, 7.667, 2.763], [8.531, 6.64, 10.31]], "O": [[2.542, 7.184, 6.721], [1.21, 0.468, 10.237], [8.448, 2.169, 6.18], [9.139, 3.894, 7.997], [5.893, 9.378, 7.621], [6.342, 10.486, 5.212], [0.782, 9.099, 5.625], [8.207, 5.144, 5.317], [8.102, 0.064, 8.564], [9.626, 5.022, 10.67], [6.049, 6.265, 2.425], [5.669, 1.037, 1.819], [3.347, 2.179, 0.797], [5.239, 8.854, 10.328], [7.096, 5.681, 10.661], [6.986, 7.858, 4.748], [5.345, 7.031, 6.735], [6.67, 5.121, 7.666], [4.076, 6.698, 9.072], [9.087, 7.934, 6.322], [6.11, 3.088, 5.555], [6.792, 2.432, 8.168], [5.665, 9.335, 2.466], [0.312, 9.394, 1.259], [9.552, 10.578, 5.597], [1.569, 5.379, 10.049], [10.39, 1.243, 7.884], [1.662, 6.576, 4.537], [8.759, 2.167, 10.241], [5.039, 0.689, 9.898], [3.382, 10.219, 0.982], [0.157, 2.881, 1.465], [7.643, 1.141, 3.297], [0.185, 9.207, 8.141], [3.7, 9.613, 6.09], [4.335, 7.901, 4.386], [0.472, 2.935, 9.577], [4.72, 1.152, 4.035], [1.187, 6.986, 1.839], [1.74, 0.803, 6.785], [4.717, 1.252, 7.092], [7.314, 10.289, 0.522], [3.663, 4.871, 6.472], [9.034, 9.545, 3.328], [2.217, 4.518, 2.155], [0.338, 6.055, 7.225], [2.991, 1.703, 8.754], [3.614, 7.46, 1.682], [9.462, 0.753, 1.218], [5.079, 3.737, 2.702], [9.768, 7.287, 4.054], [1.282, 4.12, 4.906], [1.344, 3.904, 7.547], [2.16, 9.157, 3.433], [9.802, 6.668, 9.066], [3.01, 9.763, 8.699], [8.095, 3.528, 1.975], [10.257, 2.074, 4.024], [6.336, 2.951, 0.358], [4.326, 5.162, 0.524], [7.722, 7.979, 9.266], [10.376, 4.868, 2.915], [8.823, 7.781, 0.954], [4.622, 3.83, 8.791], [2.382, 2.087, 3.358], [2.114, 8.225, 10.321]], "Ta": [[4.087, 2.243, 2.488], [4.804, 5.439, 7.908], [8.604, 1.889, 8.355], [2.555, 5.768, 0.904], [7.55, 1.844, 1.242], [6.028, 4.824, 1.197], [2.519, 8.327, 5.242], [7.49, 3.901, 6.491], [0.857, 3.157, 3.326], [1.861, 5.337, 6.216], [0.005, 4.802, 8.937], [2.098, 8.843, 1.634], [6.815, 9.513, 9.221], [9.099, 9.534, 1.519], [5.622, 8.578, 5.833]]}}, "structure_relaxed_by_dft": {"cubic_cell_side_angstrom": 10.652, "positions_angstrom": {"Al": [[10.137, 7.583, 7.609], [1.343, 2.163, 8.06], [3.726, 8.279, 9.49], [8.352, 6.795, 5.005], [10.572, 1.693, 0.139], [9.58, 4.184, 1.478], [3.309, 0.255, 7.319], [3.105, 0.85, 10.284], [5.037, 2.101, 8.674], [0.404, 6.377, 3.295], [8.773, 1.208, 4.674], [9.734, 8.926, 4.855], [6.058, 0.141, 3.399], [5.508, 1.458, 5.567], [1.321, 9.531, 9.347], [0.222, 10.537, 6.712], [5.25, 10.179, 0.816], [5.081, 7.625, 2.759], [8.485, 6.619, 10.252]], "O": [[2.513, 7.185, 6.73], [1.184, 0.44, 10.206], [8.393, 2.148, 6.162], [9.111, 3.903, 7.948], [5.917, 9.438, 7.563], [6.335, 10.491, 5.17], [0.779, 9.103, 5.542], [8.232, 5.101, 5.232], [8.126, 0.089, 8.621], [9.575, 5.01, 10.627], [6.094, 6.248, 2.44], [5.585, 1.04, 1.802], [3.307, 2.164, 0.776], [5.226, 8.804, 10.28], [7.06, 5.639, 10.576], [6.961, 7.814, 4.724], [5.301, 7.095, 6.808], [6.677, 5.149, 7.61], [4.011, 6.626, 9.116], [9.066, 7.872, 6.269], [6.072, 3.128, 5.53], [6.787, 2.439, 8.137], [5.622, 9.303, 2.457], [0.283, 9.319, 1.343], [9.473, 10.527, 5.603], [1.581, 5.303, 10.037], [10.361, 1.25, 7.804], [1.68, 6.551, 4.522], [8.708, 2.193, 10.237], [5.026, 0.669, 9.847], [3.359, 10.155, 0.941], [0.126, 2.865, 1.463], [7.574, 1.187, 3.253], [0.187, 9.18, 8.065], [3.705, 9.594, 6.058], [4.334, 7.838, 4.383], [0.431, 2.898, 9.523], [4.676, 1.182, 4.027], [1.225, 6.904, 1.824], [1.751, 0.81, 6.729], [4.713, 1.273, 7.07], [7.25, 10.298, 0.539], [3.689, 4.883, 6.448], [8.897, 9.546, 3.36], [2.288, 4.405, 2.194], [0.331, 6.025, 7.205], [2.969, 1.683, 8.715], [3.63, 7.385, 1.661], [9.418, 0.722, 1.201], [5.092, 3.709, 2.724], [9.743, 7.287, 3.982], [1.291, 4.084, 4.899], [1.367, 3.9, 7.539], [2.217, 9.114, 3.402], [9.802, 6.678, 9.059], [3.006, 9.722, 8.657], [7.984, 3.596, 1.941], [10.159, 2.043, 4.012], [6.279, 2.908, 0.312], [4.378, 5.063, 0.567], [7.68, 7.942, 9.198], [10.344, 4.843, 2.908], [8.735, 7.751, 0.955], [4.617, 3.813, 8.765], [2.308, 1.972, 3.345], [2.068, 8.188, 10.261]], "Ta": [[4.013, 2.267, 2.48], [4.809, 5.434, 7.911], [8.604, 1.92, 8.332], [2.623, 5.664, 0.918], [7.48, 1.819, 1.217], [6.113, 4.776, 1.253], [2.516, 8.305, 5.217], [7.489, 3.906, 6.445], [0.83, 3.111, 3.336], [1.875, 5.319, 6.207], [0.024, 4.805, 8.919], [2.084, 8.758, 1.611], [6.792, 9.499, 9.185], [9.03, 9.488, 1.547], [5.618, 8.579, 5.807]]}}, "run_times": ["melt and quench on the learned potential PET-MAD-S 1.6 (with VASP's single points, to correct its pressure), 6 runs (100 to 101 atoms): 5,071 to 5,783 s each on 4 vCPUs (AMD EPYC).", "r²SCAN+rVV10 relaxation in VASP, 6 runs (100 to 101 atoms): 364 to 893 s each on 16 vCPUs (AMD EPYC, Intel Xeon).", "r²SCAN response to a field in VASP, 4 runs (100 to 101 atoms): 1,147 to 2,173 s each on 16 vCPUs (AMD EPYC, Intel Xeon).", "r²SCAN+rVV10 force constants in VASP, 4 runs (100 to 101 atoms): 741 to 836 s each on 16 vCPUs (AMD EPYC, Intel Xeon).", "r²SCAN+rVV10 elastic constants in VASP, 6 runs (100 to 101 atoms): 642 to 1,228 s each on 16 vCPUs (AMD EPYC, Intel Xeon).", "HSE06 levels in VASP, 4 runs (100 to 101 atoms): 156 to 222 s each on 16 vCPUs (AMD EPYC, Intel Xeon).", "r²SCAN optical spectrum in VASP, 4 runs (100 to 101 atoms): 575 to 915 s each on 16 vCPUs (AMD EPYC)."]}